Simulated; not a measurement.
{"formula": "LiSrN", "space_group": "P4_2/mmc", "property": "elastic stiffness", "method": {"name": "r²SCAN, from the stresses under strains of about 1% with the atoms relaxed, at 0 K", "program": "dft", "known_error": "In our tests of r²SCAN on semiconductors and insulators without moments, the bulk modulus was typically 6% from the measured one (167 crystals), and the shear modulus 4%, mostly too high (57)."}, "notes": ["The constants are the independent ones, in Voigt's notation, with x along a and y in the plane of a and b.", "The first three moduli are a polycrystal's, as Hill's means of Reuss's and Voigt's bounds, and they give the sound speeds and the Debye temperature. The hydrostatic bulk modulus is a single crystal's, in the limit of zero pressure. The minimum conductivity is Cahill's estimate of what vibrations alone would carry in the same solid fully disordered, at high temperature, and isn't the crystal's.", "An elastically stable crystal can still have unstable vibrations."], "values": {"bulk_modulus_GPa": 58.2, "shear_modulus_GPa": 29.5, "young_modulus_GPa": 75.7, "poisson_ratio": 0.28, "elastically_stable": true, "elastic_constants_GPa": {"C11": 117, "C12": 23.5, "C13": 32.5, "C33": 114, "C44": 25.1, "C66": 18.9}, "density_g_per_cm3": 3.34, "hydrostatic_bulk_modulus_GPa": 58.2, "bulk_modulus_bounds_GPa": [58.2, 58.2], "shear_modulus_bounds_GPa": [27.9, 31.1], "universal_anisotropy_index": 0.57, "bulk_over_shear_modulus": 1.98, "young_moduli_along_x_y_z_GPa": [105, 105, 99.0], "linear_compressibilities_along_x_y_z_per_TPa": [5.88, 5.88, 5.41], "longitudinal_sound_speed_km_per_s": 5.4, "transverse_sound_speed_km_per_s": 2.97, "mean_sound_speed_km_per_s": 3.31, "debye_temperature_K": 376, "minimum_lattice_thermal_conductivity_W_per_m_K": 0.92}, "structure": {"cell": {"a": 3.911, "c": 7.059}, "sites": [["Li", "2a", 0, 0, 0], ["Sr", "2f", 0.5, 0.5, 0.25], ["N", "2c", 0, 0.5, 0]], "relaxed_in": "r²SCAN", "starting_structure": "a calculated one from the Materials Project"}, "ground_state": {"method": "r²SCAN", "program": "dft", "energy_above_hull_meV_per_atom": 0, "magnetic_order": "none"}, "notes_on_the_results": {"notes": ["The remaining notes are on the crystal's structure and ground state.", "At its size, the gap in r²SCAN is typically 20 to 40% too narrow, by our tests, and can be under half the real one."]}, "run_times": {"this_property": ["r²SCAN relaxation in a fixed cell for the elastic constants, 4 runs (6 atoms, 486 k-points): from 6 s (1 step) to 17 s (3 steps) on 4 vCPUs, summing to 48 s."]}}